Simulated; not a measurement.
{"formula": "BeSiN2", "space_group": "I-42d", "property": "point defect", "of": {"defect": "interstitial Si"}, "method": {"name": "HSE06 supercell at one k-point, with the atoms held where r²SCAN left them after a search in PBEsol, and corrected for its size", "program": "VASP 6.6.1, with our DFT code for the band gap and the permittivities, and pydefect 0.10.1 for the correction"}, "notes": ["Charges from +4 to 0 were calculated, in a supercell of 96 atoms whose images lie 9.5 Å apart. There, at one mean-value k-point, away from Γ, VASP relaxed 19 defect structures with PBEsol, and then, with r²SCAN, the best at each charge that the defect held. A relaxation stops, often at its first step in the second functional, once it is predicted to gain under 4 meV more in the first or 8 meV in the second, and that gain is counted. One that runs out of steps may have up to 50 meV left. The size correction (after Kumagai and Oba) uses a static permittivity of 8.2 to 8.4 by axis.", "Each charge's spin was chosen at a k-point that splits degenerate levels, and in PBEsol unless another came close there, so a higher one may be the true one. Only its likeliest places were calculated, so a lower one may have been missed. Only the nearest neighbours are listed, so longer bonds may be left out.", "The remaining notes are on the crystal's structure and ground state.", "The gap in r²SCAN is typically 20 to 30% too narrow, by our tests."], "caution": "Some of these results are doubtful; see the notes after them.", "values": {"host_band_gap_eV": 4.87, "stable_charges": null, "transition_levels": [{"charges": "+4/+1", "above_valence_band_eV": null, "below_conduction_band_eV": null}, {"charges": "+1/0", "above_valence_band_eV": null, "below_conduction_band_eV": null}]}, "structure": {"cell": {"a": 4.051, "c": 8.116}, "sites": [["Be", "4a", 0, 0, 0], ["Si", "4b", 0, 0, 0.5], ["N", "8d", 0.2558, 0.25, 0.125]], "relaxed_in": "r²SCAN", "starting_structure": "a calculated one from the Alexandria database"}, "ground_state": {"method": "r²SCAN", "program": "our DFT code", "energy_above_hull_meV_per_atom": 0, "magnetic_order": "none"}, "notes_on_the_results": {"notes": ["VASP then ran HSE06 on five of the defect's structures and on the perfect cell, with the atoms held. Those are the states that were stable in r²SCAN or might become so, and the hybrid hasn't tested any other charge. The valence-band top is the perfect cell's highest level, moved by r²SCAN's step from its k-point to the true top, and the gap of 4.9 eV is HSE06's by our DFT code.", "The study in r²SCAN has these doubts. At a charge of +2 the search missed a lower structure, that of the next charge, so its energy and levels aren't settled. That charge may be the lowest in mid-gap, so the energy there isn't settled. The hybrid ran only on its structures, so a level beside a charge of +2 isn't settled here either.", "A carrier is widely spread in the hybrid. In so small a cell its exchange with itself and the size correction then make its level too deep, so that isn't settled.", "As the Fermi level rises through the gap, the defect's charge seems to go from +4 to +1, then 0. (+4/+1) isn't settled, and came out 2.60 eV above the valence-band top and 2.26 eV below the conduction-band bottom. It takes more than one electron at once (negative U), and there the charge +3 lies 0.04 eV higher and +2 lies 0.13 eV higher. (+1/0) isn't settled, and came out 4.22 eV above the valence-band top and 0.65 eV below the conduction-band bottom. No negative state was found to be stable in the gap.", "Counting from the valence-band top, the study from r²SCAN's energies, in the same gap, has (+4/+1) at 2.71 eV; (+1/0) at 4.34 eV. Not all of that study's levels are settled.", "At a charge of +1, with one unpaired electron, it has 3 N at 1.73 to 1.82 Å, and one Be atom has moved 1.9 Å away from it. At a charge of 0, it has 2 N at 1.73 to 1.85 Å and 1 Be at 1.98 Å, and one Be atom has moved 1.5 Å away from it. At a charge of +4, it has 4 N at 1.67 to 1.72 Å.", "At a charge of +1 a carrier has a wide orbital, which in so small a cell gains up to 0.16 eV too much by exchange with itself, so it may be bound that much less.", "No run was made at a negative charge, since the search stops where PBEsol shows no level of the defect's own for more electrons, so such a state isn't ruled out.", "HSE06 often makes so wide a gap too narrow, by a few tenths of an eV or, in the widest, by over 2 eV, so levels may lie further from one edge or both than is given, and one just inside the true gap may be missed.", "Another form of this crystal is 2 meV per atom lower, so this one may be unstable to a distortion that this supercell can't hold."], "on_the_method": {"known_error": "This sort of defect wasn't checked systematically, but donors' levels deeper than 0.1 eV were 0.3 eV from measured ones on average, and anion vacancies' 0.5 eV."}}, "run_times": {"this_property": ["Our DFT code, r²SCAN single point (8 atoms, 128 k-points): 5 s on 4 vCPUs (Intel Xeon).", "Our DFT code, HSE06 single point with band energies (8 atoms, 75 k-points, bands at 1 k-point): 8 s on 16 vCPUs (Intel Xeon).", "Our DFT code, r²SCAN single point with band energies (8 atoms, 245 k-points, bands at 4 k-points): 5 s on 4 vCPUs (Intel Xeon).", "Our DFT code, r²SCAN DFPT Γ-point phonons, permittivity and Born charges with their ground state (8 atoms, 128 k-points, further k-points of its own for the field's response): 17 s on 4 vCPUs (AMD EPYC).", "pydefect, finite-size charge corrections, 22 runs: 2 to 4 s each on 4 vCPUs, summing to 56 s.", "Its runs, timed or not, include those on the perfect crystal, and the semilocal search for the defect's structures."]}}